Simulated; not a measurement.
{"step": "MoOF3* → MoF3* + O*", "face": "Mo(110)", "about": "Part of a network of reactions for the thermal atomic layer deposition of Mo on itself. The slab was cut from the crystal at rev-vdW-DF2's lattice (a = 3.149 Å), and is 6.7 Å thick, with its lowest 50% of atoms held. In rev-vdW-DF2's tests of this slab with Cl, CO and an adatom, a finer k-mesh than the energies' moved an energy of adsorption by up to 0.03 eV (1.5%), a wider cell (where the site was the same) by 0.02 eV (0.8%), and more held layers by 0.02 eV (0.9%), where the percentages are of those energies' mean size. ", "method": "Plane-wave PAW DFT in our DFT code. rev-vdW-DF2 made the structures and vibrations, from starts that learned potentials proposed, and r²SCAN+rVV10, optB88-vdW and RPBE are single points on those structures. optB88-vdW is close kin to rev-vdW-DF2, so their agreement shows little, and RPBE has no dispersion, so it binds large fragments too weakly. A star marks what is adsorbed. Each fragment is alone in its cell on a clean face, where a film that grows is crowded and rough. Energies are electronic, with no zero-point energy unless they say so. The slab is Mo64, with its lowest 32 atoms held, in a cell of 1.12 nm² by 22.5 Å, with a dipole correction. Its k-mesh is 2×2 shifted for structures and 3×3 for energies, which are extrapolated from a Gaussian smearing of 0.2 eV. Each energy had a search for lower electronic states. rev-vdW-DF2's also tested for a magnet, and the other methods have spin only where it found one. Wavenumbers are with the slab held still, so by the reduced mass the stretch of a bond to one of its atoms is too low, by up to about half where that atom is much the lighter. Reactants and products are each at their lowest found, and apart, from runs that aren't among those timed here. Atoms count as bonded within 1.22 times the sum of their covalent radii plus 0.1 Å, and hollows of different stacking aren't told apart.", "search": "The learned potential PET-MAD began 18 scans and 40 guesses with the bonds half made, and refined the lowest, which it also tried at 24 other places. Another learned potential climbed from 32 copies of the lowest tops. DFT tried 3 of the lowest paths, and a lower one may exist. Moves between sites and conformers are taken to be faster than the step. One calculator jumped between all these structures, which is the likely cause of any warning on its trajectory's energy.", "known_errors": ["Against 15 barriers of small molecules on Ru, Rh, Ir and NiAl, derived from measurements (three are those of functionals that match molecular beams, one of them RPBE), the mean absolute error was 0.41 eV (46% of the mean size) in rev-vdW-DF2, 0.50 (55%) in r²SCAN+rVV10, 0.35 (39%) in optB88-vdW and 0.16 (18%) in RPBE. On average rev-vdW-DF2 put the 7 from the gas 0.56 eV (77%) too low, the 5 splittings on the surface 0.29 eV (31%) too low and the 3 recombinations 0.28 eV (22%) too high. In rev-vdW-DF2, 29 differences between them of over 0.2 eV (0.87 on average) were 58% off, and 86% had the right sign. So rev-vdW-DF2 missed our pass mark (0.2 eV and 25%, with differences under 50% off and 85% right in sign). RPBE met it. Trends between faces are barely tested. No measured case had a halogen, a precursor or a large ligand, or was on Mo or a silicide.", "In all 26 whole reactions that were checked against tabulated enthalpies (of metal halides, carbonyls and RuO₄), all four methods put the way from the gaseous precursor to the film too far uphill, by a mean 1.6 to 1.9 eV a molecule (47% to 57% of the mean size). Their spread doesn't show this error, and how it's shared among the steps is unknown.", "A random 162 steps were searched again on PET-MAD alone, about three times as hard and from another seed. In rev-vdW-DF2 its top was over 0.1 eV lower (about 14% of a typical barrier) in 24, and that much higher in 11. Only 10 of the lower ones were converged saddles that lead to the products, and those were at most 0.5 eV lower.", "As a test of the program alone, VASP made r²SCAN+rVV10 single points on the same structures for 1099 steps of smaller fragments without spin. Its barriers differed from our DFT code's by a mean 0.004 eV (0.6% of their mean size), and by at most 0.03."], "outcome": "The top is a saddle that was converged on DFT's forces, with a negative curvature along its mode. DFT relaxations from its two sides gave the structures before and after it. Those could stop at 0.05 eV/Å, so either may be a shelf and no true minimum.", "top_above_the_reactants_eV": {"rev-vdW-DF2": 0.38, "r²SCAN+rVV10": 0.34, "optB88-vdW": 0.37, "RPBE": 0.45, "range": "0.11 eV, 29% of their mean size (0.04 eV without RPBE)"}, "reaction_energy_eV": {"rev-vdW-DF2": -0.43, "r²SCAN+rVV10": -0.48, "optB88-vdW": -0.42, "RPBE": -0.37, "range": "0.11 eV, 26% of their mean size (0.06 eV without RPBE)", "signs": "agree"}, "rates": {"about": "By transition-state theory, at kT/h over the highest in free energy of the top and the two sides, with no tunnelling, diffusion or count of equivalent paths. Where two fragments meet, a constant is per site, and is to be multiplied by both coverages. The adsorbate's atoms vibrate harmonically on a rigid slab, with imaginary modes and those under 50 cm⁻¹ raised to that, which understates the entropy of what is loosely bound.", "°C": [200, 300, 400], "forward": {"rev-vdW-DF2_zero_point_change_to_the_top_eV": -0.02, "rev-vdW-DF2_prefactor_over_the_top_at_300_°C_per_s": "5.1e+12", "log10_rate_constant_per_s": {"rev-vdW-DF2": [8.9, 9.6, 10.1], "r²SCAN+rVV10": [9.3, 9.9, 10.3], "optB88-vdW": [9.0, 9.6, 10.1], "RPBE": [8.1, 8.9, 9.5], "range": [1.2, 1.0, 0.8], "range_without_RPBE": [0.4, 0.3, 0.2]}}, "backward": {"rev-vdW-DF2_zero_point_change_to_the_top_eV": -0.02, "rev-vdW-DF2_prefactor_over_the_top_at_300_°C_per_s": "5.6e+12", "log10_rate_constant_per_s": {"rev-vdW-DF2": [4.3, 5.8, 6.8], "r²SCAN+rVV10": [4.1, 5.6, 6.7], "optB88-vdW": [4.4, 5.9, 6.9], "RPBE": [4.2, 5.7, 6.7], "range": [0.3, 0.3, 0.2], "range_without_RPBE": [0.3, 0.3, 0.2]}}}, "in_rev-vdW-DF2": {"apart": {"MoOF3*": "Mo to 4 Mo; F to 1 Mo (×2); O to 1 Mo", "MoF3*": "Mo to 4 Mo; F to 1 Mo (×2)", "O*": "O to 3 Mo"}, "along_the_path": {"before": {"eV_against_the_top_on_the_structures_mesh": -0.03, "parting_Mo1–O5_Å": 2.52, "bonded": "Mo to 3 Mo; F to 1 Mo (×2); O to 3 Mo"}, "top": {"eV_against_the_top_on_the_structures_mesh": 0.0, "parting_Mo1–O5_Å": 2.86, "bonded": "Mo to 3 Mo; F to 1 Mo (×2); O to 3 Mo"}, "after": {"eV_against_the_top_on_the_structures_mesh": -0.19, "parting_Mo1–O5_Å": 3.29, "bonded": "Mo to 4 Mo; F to 1 Mo (×2); O to 3 Mo"}}, "at_the_top": {"bonds_to_the_slab_Å": {"Mo1–Mo(s)": [2.47, 2.6, 2.92], "F2–Mo(s)": [2.22], "F4–Mo(s)": [2.2], "O5–Mo(s)": [2.05, 2.06, 2.1]}, "own_bonds_Å": {"Mo1–F2": 2.0, "Mo1–F3": 1.89, "Mo1–F4": 1.97}, "bader_charge_e": -1.72, "bader_charges_e": {"Mo1": 1.33, "F2": -0.67, "F3": -0.62, "F4": -0.68, "O5": -1.08}, "work_function_eV": {"clean": 4.84, "with_it": 5.13}, "d_band_centre_of_the_bonded_atoms_when_clean_eV": -0.21, "largest_move_of_a_slab_atom_Å": 0.17, "wavenumbers_cm-1": "45 63 87 113 134 168 196 255 274 335 359 464 471 507 614", "structure_Å": "Mo1 0.00 0.00 2.15; F2 1.90 0.61 2.30; F3 -0.45 1.37 3.37; F4 -0.52 -1.90 2.27; O5 -2.71 -0.31 1.27; Mo(s) -0.23 -2.06 0.09; Mo(s) -1.24 0.62 0.11; Mo(s) 1.49 0.65 0.12; Mo(s) -3.04 -1.93 0.05; Mo(s) -4.01 0.68 0.04"}}, "doubts": ["Some of these results are doubtful; see the notes after them."], "notes_on_the_results": {"doubts": ["On a rigid slab the saddle has no imaginary mode, so its lowest one is left out of the rates."]}, "run_times": ["a search for a fragment's poses with the learned potential PET-MAD (69 atoms): 295 s on 16 vCPUs (AMD EPYC).", "a search for a step's saddles with the learned potential PET-MAD (69 atoms): 737 s on 16 vCPUs (AMD EPYC).", "rev-vdW-DF2 search for a saddle and its ends in our DFT code, with the learned potential PET-MAD choosing the steps, 2 runs (69 atoms): 1,102 to 1,189 s each on 16 vCPUs (AMD EPYC).", "rev-vdW-DF2 relaxation of a slab in our DFT code (64 atoms): 29 s on 16 vCPUs (AMD EPYC).", "rev-vdW-DF2 single point on a slab in our DFT code, with a search for lower electronic states, 3 runs (64 to 69 atoms): 19 to 465 s each on 16 vCPUs (AMD EPYC).", "r²SCAN+rVV10 single point on a slab in our DFT code, with a search for lower electronic states, 2 runs (64 to 69 atoms): 123 to 170 s each on 16 vCPUs (AMD EPYC).", "optB88-vdW single point on a slab in our DFT code, with a search for lower electronic states, 2 runs (64 to 69 atoms): 37 to 51 s each on 16 vCPUs (AMD EPYC).", "RPBE single point on a slab in our DFT code, with a search for lower electronic states, 2 runs (64 to 69 atoms): 32 to 51 s each on 16 vCPUs (AMD EPYC).", "searches for saddles and their ends with a learned potential, and not DFT (69 atoms): 20 s on one shared H100.", "rev-vdW-DF2 force constants of an adsorbate by finite differences in our DFT code (69 atoms): 438 s on 16 vCPUs (AMD EPYC)."]}